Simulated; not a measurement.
{"molecule": "HfCl3(NSi2H6)", "what": "How trichloro(disilylamido)hafnium ionises, takes up an electron and breaks into ions, in the gas", "formula": "H6Cl3HfNSi2", "ligands": {"NSi2H6": "disilylamido"}, "about": "Each species is calculated as one molecule in vacuum, in its lowest form found. Molecules are chosen to fill series, and some have never been made.", "note": "HfCl3(NSi2H6) has 1 further Hf–Si contact at a bonding distance (2.94 Å).", "series": ["The ions of MCl3(NSi2H6), in the gas", "The ions of HfCl3X, in the gas", "Ions by the loss of Cl from MCl3(NSi2H6), in the gas", "Ions by the loss of Cl from HfCl3X, in the gas", "Ions by the loss of NSi2H6 from MCl3(NSi2H6), in the gas", "Ions by the loss of X from HfCl3X, in the gas"], "method": {"program": "PySCF 2.15.1, with density fitting. Our own code converges most of its orbitals, by direct minimisation, moves the atoms, and does some of its sums in a faster order.", "structures": "Relaxed in ωB97X-D3(BJ) and def2-TZVP (def2-SVP on C and H past 12 atoms), with core potentials beyond Kr, and with diffuse s and p functions for an anion. Differences of its forces gave the harmonic vibrations. Hirshfeld's charges and spins rest on spherical, spin-restricted Hartree–Fock atoms in their ground configurations, with fractional fillings.", "search": "A neutral's shapes, conformers and spins were searched with the learned potential OrbMol-v2, and then with DFT. Each ion was relaxed in its likely spins, first in def2-SVP, from the neutral's structure, from forms that the potential proposed and, with up to 8 atoms, from stretched and bent ones. It's the lowest form that any start reached, even if its bonds changed. Other isomers weren't searched for, and may lie lower.", "energies": "Differences of single points on those structures, with all electrons and scalar relativity (X2C), in x2c-TZVPPall with diffuse s, p and d functions (on H, x2c-TZVPall with a diffuse s). Each electronic state is the lowest found in ωB97X-D3(BJ), and the other methods start from it. Open shells are unrestricted, and so is a singlet where that was found to lower it. The main method is ωB97M-V, whose VV10 term is added after convergence, and B2GP-PLYP is a double hybrid. Each species has the spin that is lowest in ωB97M-V, unless all three other functionals put another lower. PBE0, and r²SCAN more so, tend to spread a hole or an extra electron too widely, which makes such ions too stable. An anion counts only if it holds its electron, in ωB97M-V and at its own structure, since the energy of one that doesn't depends on the basis.", "CCSD(T)": "On BHandHLYP's determinant of the same state, in x2c-QZVPPall with diffuse s to f functions (on H, x2c-TZVPPall with diffuse s and p). The empty orbitals are cut to the natural ones with fillings over about 10⁻⁴, and MP2 adds the rest. The valence is correlated, with the outer core of groups 1 to 12 and the filled d shell of groups 13 and 14. It isn't extrapolated to a complete basis.", "shared_terms": "Every method's value includes the same spin–orbit shift, from two-component X2C with Boettger's screening, in a split-valence basis, with 30% exact and 70% non-collinear Slater exchange, whose spin part is scaled where a transition metal's spin would otherwise change. In tests that scaling itself lowered a state by up to 0.14 eV (2% of an ionisation energy), and which states had it isn't recorded. The shift can also miss much of a degenerate level's lowering, which matters most in small radicals of heavy metals. Adiabatic values and thresholds are for 0 K, with the same unscaled zero-point energies. Vertical ones have none. An affinity is positive where the anion lies below the neutral.", "neutrals_whose_search_was_refined_in_PBE0-D3(BJ)_in_dft": ["HfCl3(NSi2H6)", "HfCl3", "NSi2H6"]}, "checks_against_measurements": ["On 24 measured vertical ionisation energies of transition metals' compounds (d⁰ and d¹⁰ halides and oxides, metallocenes and two carbonyls), ωB97M-V is off by a mean of 0.22 eV (2.3%), which passes the limit of 5% that was set beforehand, as do its trends. It had no case like this one, so this counts as unchecked.", "On 23 measured adiabatic ionisation energies of transition metals' compounds (small oxides, carbonyls, Cp compounds and three monofluorides), ωB97M-V is off by a mean of 0.22 eV (2.9%), which passes the limit of 5% that was set beforehand, as do its trends. It had no case like this one, so this counts as unchecked.", "On 36 measured adiabatic electron affinities of transition metals' compounds (mostly oxides and carbonyls, with only two halides), ωB97M-V is off by a mean of 0.20 eV (9.8%), which passes the limit of 12% that was set beforehand, as do its trends. It had no case like this one, so this counts as unchecked.", "On 14 measured vertical detachment energies (two thirds of them of metal halides' closed-shell anions), ωB97M-V is off by a mean of 0.13 eV (2.7%), but that is too few to judge. It gave no value for 1 more. Its mean signed error is -2.0%, and its largest is 0.22 eV. Its differences between related molecules are 17% off, and 5 of the 5 that are clearly not zero have the right sign. The other methods' mean errors are PBE0-D3(BJ) 11.1% on 14, r²SCAN-D4 15.0% on 14, B2GP-PLYP-D3(BJ) 5.4% on 14, CCSD(T) 1.2% on 14.", "On 16 measured thresholds of dissociative ionisation (of halomethanes, three hydrides and three carbonyls), ωB97M-V is off by a mean of 0.25 eV (2.1%), which passes the limit of 3% that was set beforehand, as do its trends. It had no case like this one, so this counts as unchecked.", "Vertical affinities and the other thresholds have no check of their own."], "check_of_the_search": "120 of these molecules, of up to 25 atoms, were drawn at random and calculated again from other starts, with twice the search. Of 63 main-group ones, 59 kept their ionisation energies and adiabatic affinity within 0.05 eV (about 0.5% of an ionisation energy), and in 1 a value changed by over 0.2 eV or only one search found the ion. Of 57 with a transition metal, 54 kept their ionisation energies and adiabatic affinity within 0.05 eV (about 0.5% of an ionisation energy), and in none a value changed by over 0.2 eV or only one search found the ion.", "check_in_a_second_code": "Psi4 1.11 repeated ωB97M-V's single points for 56 small molecules drawn at random, from its own first guess and with no search for the electronic state. Of 99 adiabatic ionisation energies and affinities, 88 agree within 0.02 eV (about 0.2% of an ionisation energy, or 1% of an affinity), and 9 differ by over 0.1 eV. In 8 of those Psi4's total energies are the higher, as they would be if it stopped in a higher state. The median difference is 0.3 meV. ", "ionisation": {"vertical_ionisation_energy": {"eV": {"ωB97M-V": 10.28, "PBE0-D3(BJ)": 9.97, "r²SCAN-D4": 9.76, "B2GP-PLYP-D3(BJ)": 10.32, "CCSD(T)": 10.42}, "agreement": "They agree on its sign, and span 0.66 eV (6% of ωB97M-V's).", "of_which_eV": {"spin–orbit": 0.0}}, "adiabatic_ionisation_energy": {"eV": {"ωB97M-V": 9.52, "PBE0-D3(BJ)": 9.36, "r²SCAN-D4": 9.26, "B2GP-PLYP-D3(BJ)": 9.58, "CCSD(T)": 9.63}, "agreement": "They agree on its sign, and span 0.37 eV (4% of ωB97M-V's).", "of_which_eV": {"zero-point": -0.06, "spin–orbit": 0.01}}, "the_ion's_relaxation_from_the_neutral's_structure_in_ωB97M-V_eV": -0.71, "the_orbital_that_is_emptied_in_ωB97M-V": {"percent_on": {"N 2p": 60, "H 1s": 25, "Cl 3p": 7}, "rms_radius_Å": 2.0, "without_that_electron_it_is_a": "doublet"}}, "attachment": {"vertical_electron_affinity": {"eV": {"ωB97M-V": 0.28, "PBE0-D3(BJ)": 0.29, "r²SCAN-D4": 0.3, "B2GP-PLYP-D3(BJ)": 0.09, "CCSD(T)": 0.12}, "agreement": "They agree on its sign, and span 0.21 eV (75% of ωB97M-V's).", "of_which_eV": {"spin–orbit": 0.06}}, "adiabatic_electron_affinity": {"eV": {"ωB97M-V": 1.0, "PBE0-D3(BJ)": 0.95, "r²SCAN-D4": 0.99, "B2GP-PLYP-D3(BJ)": 0.87, "CCSD(T)": 0.98}, "agreement": "They agree on its sign, and span 0.13 eV (13% of ωB97M-V's).", "of_which_eV": {"zero-point": 0.04, "spin–orbit": -0.02}}, "anion's_vertical_detachment_energy": {"eV": {"ωB97M-V": 2.29, "PBE0-D3(BJ)": 2.26, "r²SCAN-D4": 2.3, "B2GP-PLYP-D3(BJ)": 2.17, "CCSD(T)": 2.21}, "agreement": "They agree on its sign, and span 0.13 eV (6% of ωB97M-V's).", "of_which_eV": {"spin–orbit": 0.01}}, "the_ion's_relaxation_from_the_neutral's_structure_in_ωB97M-V_eV": -0.77, "the_extra_electron's_orbital_in_the_relaxed_anion_in_ωB97M-V": {"percent_on": {"Hf 5d": 61, "Hf 6s": 20, "Cl 3p": 7, "beyond the free atoms' filled and partly filled shells": 8}, "rms_radius_Å": 1.8, "without_that_electron_it_is_a": "singlet"}}, "breaking": {"a_threshold_is": "The least energy that an electron has to bring, for two parts at rest in their lowest forms. An ion can appear later than that, since no barrier or rate of breaking is calculated, and attachment happens only at the molecule's resonances, which aren't calculated either. A negative threshold means that the step gives out energy. To break a bond into neutrals or an ion pair, an electron usually has to excite the molecule first, which can take several eV more than the energy given. Only the breaks that are listed were calculated, and another, such as one within a ligand or the loss of H2 or HX, may need less.", "breaks": [{"parts": [{"species": "HfCl2(NSi2H6)", "name": "dichloro(disilylamido)hafnium", "spins": {"HfCl2(NSi2H6)": "doublet", "HfCl2(NSi2H6)⁺": "singlet", "HfCl2(NSi2H6)⁻": "singlet"}, "in_ωB97M-V_eV": {"adiabatic ionisation energy, to HfCl2(NSi2H6)⁺ (rearranged)": 6.27, "adiabatic electron affinity": 1.36}, "notes": ["HfCl2(NSi2H6)⁺ has 2 new Hf–H contacts at a bonding distance (2.07, 2.08 Å).", "In the search's def2-SVP, the lowest form with the neutral's bonds is a triplet 3.4 eV higher, which may not be a minimum."]}, {"species": "Cl", "name": "chlorine atom", "spins": {"Cl": "doublet", "Cl⁺": "triplet", "Cl⁻": "singlet"}, "in_ωB97M-V_eV": {"adiabatic ionisation energy": 12.99, "adiabatic electron affinity": 3.59}}], "thresholds": [{"bond dissociation energy at 0 K": "HfCl3(NSi2H6) → HfCl2(NSi2H6) + Cl", "eV": {"ωB97M-V": 5.3, "PBE0-D3(BJ)": 5.23, "r²SCAN-D4": 5.28, "B2GP-PLYP-D3(BJ)": 5.34, "CCSD(T)": 5.27}, "agreement": "They agree on its sign, and span 0.11 eV (2% of ωB97M-V's).", "of_which_eV": {"zero-point": -0.07, "spin–orbit": -0.03}}, {"dissociative ionisation": "e⁻ + HfCl3(NSi2H6) → HfCl2(NSi2H6)⁺ (rearranged) + Cl + 2 e⁻", "eV": {"ωB97M-V": 11.56, "PBE0-D3(BJ)": 11.49, "r²SCAN-D4": 11.58, "B2GP-PLYP-D3(BJ)": 11.54, "CCSD(T)": 11.57}, "agreement": "They agree on its sign, and span 0.09 eV (1% of ωB97M-V's).", "of_which_eV": {"zero-point": -0.01, "spin–orbit": -0.02}, "dissociation_energy_of_HfCl3(NSi2H6)⁺_into_these_in_ωB97M-V_eV": 2.04}, {"dissociative ionisation": "e⁻ + HfCl3(NSi2H6) → HfCl2(NSi2H6) + Cl⁺ + 2 e⁻", "eV": {"ωB97M-V": 18.28, "PBE0-D3(BJ)": 18.21, "r²SCAN-D4": 18.3, "B2GP-PLYP-D3(BJ)": 18.22, "CCSD(T)": 18.17}, "agreement": "They agree on its sign, and span 0.13 eV (1% of ωB97M-V's).", "of_which_eV": {"zero-point": -0.07, "spin–orbit": 0.0}, "dissociation_energy_of_HfCl3(NSi2H6)⁺_into_these_in_ωB97M-V_eV": 8.76}, {"dissociative attachment": "e⁻ + HfCl3(NSi2H6) → HfCl2(NSi2H6)⁻ + Cl", "eV": {"ωB97M-V": 3.93, "PBE0-D3(BJ)": 3.94, "r²SCAN-D4": 4.03, "B2GP-PLYP-D3(BJ)": 3.99, "CCSD(T)": 3.78}, "agreement": "They agree on its sign, and span 0.25 eV (6% of ωB97M-V's).", "of_which_eV": {"zero-point": -0.09, "spin–orbit": -0.04}, "dissociation_energy_of_HfCl3(NSi2H6)⁻_into_these_in_ωB97M-V_eV": 4.94}, {"dissociative attachment": "e⁻ + HfCl3(NSi2H6) → HfCl2(NSi2H6) + Cl⁻", "eV": {"ωB97M-V": 1.71, "PBE0-D3(BJ)": 1.71, "r²SCAN-D4": 1.71, "B2GP-PLYP-D3(BJ)": 1.83, "CCSD(T)": 1.74}, "agreement": "They agree on its sign, and span 0.12 eV (7% of ωB97M-V's).", "of_which_eV": {"zero-point": -0.07, "spin–orbit": 0.01}, "dissociation_energy_of_HfCl3(NSi2H6)⁻_into_these_in_ωB97M-V_eV": 2.72}, {"ion pair": "e⁻ + HfCl3(NSi2H6) → HfCl2(NSi2H6)⁺ (rearranged) + Cl⁻ + e⁻", "eV": {"ωB97M-V": 7.98, "PBE0-D3(BJ)": 7.97, "r²SCAN-D4": 8.01, "B2GP-PLYP-D3(BJ)": 8.03, "CCSD(T)": 8.04}, "agreement": "They agree on its sign, and span 0.07 eV (1% of ωB97M-V's).", "of_which_eV": {"zero-point": -0.01, "spin–orbit": 0.02}}]}, {"parts": [{"species": "HfCl3", "name": "hafnium trichloride", "spins": {"HfCl3": "doublet", "HfCl3⁺": "singlet", "HfCl3⁻": "singlet"}, "in_ωB97M-V_eV": {"adiabatic ionisation energy": 7.78, "adiabatic electron affinity": 1.34}}, {"species": "NSi2H6", "name": "disilylaminyl radical", "spins": {"NSi2H6": "doublet", "NSi2H6⁺": "singlet", "NSi2H6⁻": "singlet"}, "in_ωB97M-V_eV": {"adiabatic ionisation energy, to NSi2H6⁺ (rearranged)": 5.74, "adiabatic electron affinity": 2.97}, "notes": ["NSi2H6⁺ has 1 stretched or broken Si–H bond (2.29 Å) and 1 new N–H contact at a bonding distance (1.02 Å).", "In the search's def2-SVP, the lowest form with the neutral's bonds is a triplet 3.4 eV higher, which may not be a minimum."]}], "thresholds": [{"bond dissociation energy at 0 K": "HfCl3(NSi2H6) → HfCl3 + NSi2H6", "eV": {"ωB97M-V": 5.01, "PBE0-D3(BJ)": 4.91, "r²SCAN-D4": 4.8, "B2GP-PLYP-D3(BJ)": 5.24, "CCSD(T)": 5.08}, "agreement": "They agree on its sign, and span 0.44 eV (9% of ωB97M-V's).", "of_which_eV": {"zero-point": -0.12, "spin–orbit": 0.05}}, {"dissociative ionisation": "e⁻ + HfCl3(NSi2H6) → HfCl3⁺ + NSi2H6 + 2 e⁻", "eV": {"ωB97M-V": 12.79, "PBE0-D3(BJ)": 12.66, "r²SCAN-D4": 12.58, "B2GP-PLYP-D3(BJ)": 12.99, "CCSD(T)": 12.88}, "agreement": "They agree on its sign, and span 0.41 eV (3% of ωB97M-V's).", "of_which_eV": {"zero-point": -0.1, "spin–orbit": 0.03}, "dissociation_energy_of_HfCl3(NSi2H6)⁺_into_these_in_ωB97M-V_eV": 3.27}, {"dissociative ionisation": "e⁻ + HfCl3(NSi2H6) → HfCl3 + NSi2H6⁺ (rearranged) + 2 e⁻", "eV": {"ωB97M-V": 10.75, "PBE0-D3(BJ)": 10.77, "r²SCAN-D4": 10.82, "B2GP-PLYP-D3(BJ)": 10.93, "CCSD(T)": 10.84}, "agreement": "They agree on its sign, and span 0.18 eV (2% of ωB97M-V's).", "of_which_eV": {"zero-point": 0.03, "spin–orbit": 0.05}, "dissociation_energy_of_HfCl3(NSi2H6)⁺_into_these_in_ωB97M-V_eV": 1.23}, {"dissociative attachment": "e⁻ + HfCl3(NSi2H6) → HfCl3⁻ + NSi2H6", "eV": {"ωB97M-V": 3.68, "PBE0-D3(BJ)": 3.71, "r²SCAN-D4": 3.7, "B2GP-PLYP-D3(BJ)": 3.91, "CCSD(T)": 3.64}, "agreement": "They agree on its sign, and span 0.27 eV (7% of ωB97M-V's).", "of_which_eV": {"zero-point": -0.13, "spin–orbit": 0.04}, "dissociation_energy_of_HfCl3(NSi2H6)⁻_into_these_in_ωB97M-V_eV": 4.68}, {"dissociative attachment": "e⁻ + HfCl3(NSi2H6) → HfCl3 + NSi2H6⁻", "eV": {"ωB97M-V": 2.04, "PBE0-D3(BJ)": 2.05, "r²SCAN-D4": 1.95, "B2GP-PLYP-D3(BJ)": 2.29, "CCSD(T)": 2.05}, "agreement": "They agree on its sign, and span 0.34 eV (17% of ωB97M-V's).", "of_which_eV": {"zero-point": -0.14, "spin–orbit": 0.05}, "dissociation_energy_of_HfCl3(NSi2H6)⁻_into_these_in_ωB97M-V_eV": 3.05}, {"ion pair": "e⁻ + HfCl3(NSi2H6) → HfCl3⁻ + NSi2H6⁺ (rearranged) + e⁻", "eV": {"ωB97M-V": 9.41, "PBE0-D3(BJ)": 9.57, "r²SCAN-D4": 9.72, "B2GP-PLYP-D3(BJ)": 9.6, "CCSD(T)": 9.39}, "agreement": "They agree on its sign, and span 0.33 eV (4% of ωB97M-V's).", "of_which_eV": {"zero-point": 0.02, "spin–orbit": 0.04}}]}], "notes": ["In ωB97M-V the lowest dissociative ionisation here is e⁻ + HfCl3(NSi2H6) → HfCl3 + NSi2H6⁺ (rearranged) + 2 e⁻, at 10.75 eV. It's the lowest in the other methods too.", "Of the thresholds given, the lowest whose ion keeps its own bonds is e⁻ + HfCl3(NSi2H6) → HfCl3⁺ + NSi2H6 + 2 e⁻, at 12.79 eV.", "In ωB97M-V the lowest dissociative attachment here is e⁻ + HfCl3(NSi2H6) → HfCl2(NSi2H6) + Cl⁻, at 1.71 eV. It's the lowest in the other methods too."]}, "structures": [{"species": "HfCl3(NSi2H6)", "spin": "singlet", "in_ωB97X-D3(BJ)": {"parts": [{"part": "Hf", "count": 1, "Hirshfeld_charge_e": 0.66}, {"part": "Cl", "count": 2, "distances_Å": {"Hf–Cl": 2.342}, "Hirshfeld_charge_e": -0.19}, {"part": "Cl", "count": 1, "distances_Å": {"Hf–Cl": 2.329}, "Hirshfeld_charge_e": -0.16}, {"part": "NSi2H6", "count": 1, "distances_Å": {"Hf–N": 2.009}, "Hirshfeld_charge_e": -0.11}], "angles_degrees": {"Cl–Hf–Cl": [108, 115], "Cl–Hf–N": [101, 111, 112]}, "zero_point_energy_eV": 1.673, "atoms_Å": "Hf 0.000 0.000 0.000; Cl -1.161 -1.755 1.028; Cl -1.532 1.279 -1.200; Cl 1.156 1.415 1.465; Si 2.345 -1.639 -0.667; N 1.190 -0.659 -1.479; Si 1.152 -0.333 -3.182; H 1.869 -1.490 0.757; H 3.735 -1.134 -0.754; H 2.287 -3.073 -1.034; H 1.290 1.122 -3.432; H -0.118 -0.817 -3.774; H 2.293 -1.050 -3.815"}}, {"species": "HfCl3(NSi2H6)⁺", "spin": "doublet", "⟨S²⟩_in_ωB97M-V": 0.76, "starts_relaxed": {"by the learned potential": 20, "by DFT": 2}, "in_ωB97X-D3(BJ)": {"parts": [{"part": "Hf", "count": 1, "Hirshfeld_charge_e": 0.77, "Hirshfeld_spin": 0.03}, {"part": "Cl", "count": 3, "distances_Å": {"Hf–Cl": 2.293}, "Hirshfeld_charge_e": -0.09, "Hirshfeld_spin": 0.02}, {"part": "NSi2H6", "count": 1, "distances_Å": {"Hf–N": 2.159}, "Hirshfeld_charge_e": 0.51, "Hirshfeld_spin": 0.93}], "angles_degrees": {"Cl–Hf–Cl": [115, 116], "Cl–Hf–N": [102, 103]}, "zero_point_energy_eV": 1.614, "atoms_Å": "Hf 0.000 0.000 0.000; Cl -0.328 -1.125 -1.971; Cl 0.372 2.253 -0.209; Cl -1.344 -0.611 1.755; Si 3.358 0.297 0.900; N 1.919 -0.756 0.638; Si 2.042 -2.533 0.919; H 3.562 0.931 -0.421; H 4.470 -0.571 1.334; H 2.894 1.251 1.933; H 2.456 -2.641 2.335; H 0.707 -3.095 0.637; H 3.089 -2.960 -0.036"}}, {"species": "HfCl3(NSi2H6)⁻", "spin": "doublet", "⟨S²⟩_in_ωB97M-V": 0.75, "starts_relaxed": {"by the learned potential": 20, "by DFT": 2}, "in_ωB97X-D3(BJ)": {"parts": [{"part": "Hf", "count": 1, "Hirshfeld_charge_e": 0.42, "Hirshfeld_spin": 0.82}, {"part": "Cl", "count": 2, "distances_Å": {"Hf–Cl": 2.425}, "Hirshfeld_charge_e": -0.3, "Hirshfeld_spin": 0.03}, {"part": "Cl", "count": 1, "distances_Å": {"Hf–Cl": 2.43}, "Hirshfeld_charge_e": -0.34, "Hirshfeld_spin": 0.04}, {"part": "NSi2H6", "count": 1, "distances_Å": {"Hf–N": 2.096}, "Hirshfeld_charge_e": -0.49, "Hirshfeld_spin": 0.07}], "angles_degrees": {"Cl–Hf–Cl": [97, 98, 147], "Cl–Hf–N": [91, 95, 141]}, "zero_point_energy_eV": 1.634, "atoms_Å": "Hf 0.000 0.000 0.000; Cl -1.392 -1.833 -0.764; Cl -1.287 1.817 -0.972; Cl 0.877 1.224 1.906; Si 2.924 -1.301 1.026; N 1.810 -1.029 -0.241; Si 2.112 -1.684 -1.786; H 2.284 -1.686 2.313; H 3.824 -0.143 1.291; H 3.822 -2.444 0.646; H 3.506 -1.396 -2.255; H 1.185 -1.087 -2.788; H 1.955 -3.167 -1.850"}}], "run_times": ["ωB97X-D3(BJ) relaxations of a neutral species, with its vibrations, and its single points in four functionals and with spin–orbit coupling, and its ions at that structure, its Hartree–Fock orbitals and its dipole in small fields, in PySCF, 2 runs (12 to 13 atoms): 1,854 to 1,954 s each on 8 vCPUs (AMD EPYC).", "CCSD(T) in a quadruple-zeta basis, in PySCF, 6 runs (13 atoms): 877 to 9,693 s each on 32 vCPUs (AMD EPYC, Intel Xeon).", "search over the ions' shapes, conformers and spins, with the learned potential OrbMol-v2, 4 runs (4 to 13 atoms): 16 to 90 s each on 4 vCPUs (AMD EPYC).", "ωB97X-D3(BJ) relaxations of a cation, with its vibrations, and its single points in four functionals and with spin–orbit coupling, in PySCF, 2 runs (12 to 13 atoms): 1,043 to 1,406 s each on 8 vCPUs (AMD EPYC).", "ωB97X-D3(BJ) relaxations of an anion, with its vibrations, and its single points in four functionals and with spin–orbit coupling, in PySCF, 2 runs (12 to 13 atoms): 1,951 to 2,858 s each on 8 vCPUs (AMD EPYC).", "search over shapes, conformers and spins, with the learned potential OrbMol-v2 (12 atoms): 19 s on 4 vCPUs (AMD EPYC).", "CCSD(T) in a quadruple-zeta basis, in PySCF, 12 runs (4 to 12 atoms): 78 to 6,278 s each on 16 vCPUs (AMD EPYC, Intel Xeon).", "ωB97X-D3(BJ) relaxations of a neutral species, with its vibrations, and its single points in four functionals and with spin–orbit coupling, and its ions at that structure, its Hartree–Fock orbitals and its dipole in small fields, in PySCF, 3 runs (1 to 9 atoms): 20 to 545 s each on 4 vCPUs (AMD EPYC).", "CCSD(T) in a quadruple-zeta basis, in PySCF, 6 runs (1 to 9 atoms): 6 to 269 s each on 4 vCPUs (AMD EPYC).", "ωB97X-D3(BJ) relaxations of a cation, with its vibrations, and its single points in four functionals and with spin–orbit coupling, in PySCF, 3 runs (1 to 9 atoms): 14 to 374 s each on 4 vCPUs (AMD EPYC).", "ωB97X-D3(BJ) relaxations of an anion, with its vibrations, and its single points in four functionals and with spin–orbit coupling, in PySCF, 3 runs (1 to 9 atoms): 13 to 726 s each on 4 vCPUs (AMD EPYC)."]}